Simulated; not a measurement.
{"formula": "RbGdSe2", "space_group": "R-3m", "property": "altermagnetism and spin splitting", "method": {"name": "r²SCAN+rVV10", "program": "dft", "known_error": "Its classing of a given order agreed with a second analysis for all 137 antiferromagnets in our tests, so it is as sure as the calculated order and structure."}, "notes": ["These values belong to the calculated collinear order, which may well not be the real one, and another order would have others.", "The remaining notes are on the crystal's structure and ground state.", "The gap in r²SCAN+rVV10 is typically 20 to 30% too narrow, by our tests.", "r²SCAN+rVV10 can choose the wrong magnetic order, or give one to a crystal that really has none."], "values": {"is_altermagnet": false, "largest_spin_moment_within_a_sphere_μB": 6.99}, "structure": {"cell": {"a": 4.242, "c": 23.685}, "sites": [["Rb", "3a", 0, 0, 0], ["Gd", "3b", 0, 0, 0.5], ["Se", "6c", 0, 0, 0.233]], "relaxed_in": "r²SCAN+rVV10", "starting_structure": "a measured one from the Crystallography Open Database"}, "ground_state": {"method": "r²SCAN+rVV10", "program": "dft", "energy_above_hull_meV_per_atom": 0, "magnetic_order": "antiferromagnetic"}, "notes_on_the_results": {"notes": ["In the calculated order, spins are opposed in 2/3 of the Gd–Gd pairs at 4.24 Å. The real crystal's pattern can be another.", "It isn't an altermagnet, since a translation takes one spin's atoms to the other's, which makes the two spins' bands the same at every k-point. None of the orders that were searched is one."]}}